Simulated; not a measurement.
{"formula": "VRhPt2", "space_group": "Amm2", "property": "magnetic ordering temperature, exchange couplings and magnons", "method": {"name": "r²SCAN linear response, with a classical Monte Carlo", "program": "The DFT code and UppASD 6.0.2"}, "notes": ["The spins are turned slightly, with all the electrons free to relax, and the energy is mapped on E = −Σ J e·e over pairs of unit vectors, so a positive J favours parallel spins.", "The model leaves out anisotropy, which can hold a collinear order against a small gain.", "The Curie–Weiss temperature is much rougher than an ordering temperature, and can have the wrong sign where couplings compete.", "A coupling's neighbours are the number of such pairs that an atom of its first site has, on average.", "An element's sites are numbered as they come in the structure.", "The values leave out spin–orbit coupling.", "The remaining notes are on the crystal's structure and ground state.", "r²SCAN can give a metal moments that are too large, or that the real one lacks, and can choose the wrong order."], "caution": "Some of these results are doubtful; see the notes after them.", "values": {"curie_temperature_K": null, "mean_field_temperature_K": null, "curie_weiss_temperature_K": 192, "model_keeps_the_order": false, "magnon_bandwidth_meV": null, "mean_spins_by_hirshfeld_partitioning_μB": {"V1": 0.93, "V2": 0.85}, "chief_couplings": [{"pair": "V1–V2", "distance_Å": 3.82, "neighbours": 2, "J_meV": -0.85}, {"pair": "V1–V2", "distance_Å": 3.87, "neighbours": 4, "J_meV": -0.62}, {"pair": "V1–V2", "distance_Å": 7.31, "neighbours": 4, "J_meV": 1.88}, {"pair": "V1–V1", "distance_Å": 4.39, "neighbours": 2, "J_meV": -6.31}, {"pair": "V1–V1", "distance_Å": 5.47, "neighbours": 4, "J_meV": 7.83}, {"pair": "V1–V1", "distance_Å": 5.5, "neighbours": 2, "J_meV": 6.59}, {"pair": "V2–V2", "distance_Å": 5.47, "neighbours": 4, "J_meV": 6.76}, {"pair": "V2–V2", "distance_Å": 5.5, "neighbours": 2, "J_meV": 2.02}]}, "structure": {"cell": {"a": 4.389, "b": 5.497, "c": 9.47}, "sites": [["V", "2a", 0, 0, 0], ["V", "2b", 0.5, 0, 0.3302], ["Rh", "4d", 0, 0.2478, 0.251], ["Pt", "2a", 0, 0, 0.4962], ["Pt", "2b", 0.5, 0, 0.8325], ["Pt", "4e", 0.5, 0.2459, 0.0825]], "relaxed_in": "r²SCAN", "starting_structure": "a calculated one from the Open Quantum Materials Database"}, "ground_state": {"method": "r²SCAN", "program": "dft", "energy_above_hull_meV_per_atom": 18, "magnetic_order": "ferrimagnetic"}, "notes_on_the_results": {"notes": ["In this calculation it is a metal. The moments on Rh (0.43 μB), Pt1 (0.13 μB), Pt2 (0.15 μB) and Pt3 (0.12 μB) count as induced, and not as spins. Induced moments are by Hirshfeld's partitioning. The spins of V1 and V2 are given the atoms' own moments, by Hirshfeld's partitioning, since the DFT code's figure for the moment that turns with each is much smaller, or of the other sign. The magnons depend on that choice, and are rough.", "All of one atom's couplings add up to: V1 +53.7, V2 +45.0 meV. The model fades them out between 12 and 24 Å, and each sum is of the faded ones, though the chief couplings are given whole. Couplings that aren't listed change these sums markedly.", "Cooled in UppASD, the model ends in a spiral with a period of about 6.6 Å, 1.1 meV per spin below this order. That gain is 4.2% of the cooled state's energy. In that state the V1–V1 pairs at 4.39 Å that are parallel in this order have a mean cosine of −0.50, and the V1–V2 pairs at 6.69 Å that are parallel in this order have a mean cosine of −0.50.", "In a classical Monte Carlo (UppASD) the cooled state orders at 154 K, against 206 K in mean field. Since that state isn't the collinear order that was calculated, neither of its temperatures is given as a value. Couplings from small turns may not hold so far from the calculated order, so they suggest only that turning some spins would lower it. Moments this small change their size as they turn, which the model leaves out, so the temperatures may be wrong by a factor of two or more.", "The response is on a k-mesh of 891 points, with a smearing of 0.1 eV.", "A metal's distant couplings converge slowly. In our test on 142 metals of up to 16 atoms, by the force theorem, a k-mesh 1.5 times as fine, with the couplings faded out by 36 Å, changed the mean-field temperature by a median 1%. It changed those stiffnesses and magnon speeds that we would give as values by a median 3%, and one in ten by over 14%, and it reversed the order's stability against small turns in 9 of the metals."]}, "run_times": {"this_property": ["r²SCAN single point (8 atoms, 120 k-points, spin-polarised, light settings): 21 s on 4 vCPUs (Intel Xeon).", "r²SCAN single point with exchange couplings (8 atoms, 891 k-points, spin-polarised): 8.8 min on 16 vCPUs (Intel Xeon).", "UppASD, classical Heisenberg Monte Carlo temperature scan with the model's ground state (2 spins and 1,024 couplings per cell, supercells of some thousands of spins): 7.8 min on 2 vCPUs (AMD EPYC).", "Together these used 2.6 vCPU-hours."]}}